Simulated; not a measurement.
{"material": "amorphous HfSiO₄", "defect": "As in place of Hf", "method": "These results are calculated by density functional theory, in the hybrid HSE06 unless a key names another functional. The film is modelled by 6 periodic cells, with no surface, which were chosen from 8 for a low energy, a wide gap and few dangling bonds. First the learned potential PET-MAD-S 1.6 quenched them from the melt at about 70 K/ps, with springs to keep hot anions from pairing. r²SCAN then aged each by keeping whichever of over 100 local disturbances lowered it, and r²SCAN+rVV10 relaxed it to zero stress. Plain r²SCAN then relaxed its atoms once more. Each site is a random Hf atom of a cell. The film only relaxes about the defect, and isn't melted or annealed with it, so an impurity that was there during growth may be bonded otherwise. Our plane-wave PAW DFT code relaxed each charge at fixed volume and spin, first in r²SCAN (500 eV) from distorted starts and from the neighbouring charges' structures, and then in HSE06 (450 eV) from the best of those, at Γ. Spin–orbit coupling and zero-point motion are left out. Charged cells have Kumagai and Oba's correction, and vertical levels that of Gake et al., both in our own code, with the film's dielectric constants from perturbation theory in r²SCAN, at Γ in one to three of its cells.", "known_error": "In our tests, mostly on vacancies, H and main-group guests in oxides and nitrides, a site's thermodynamic level in HSE06 moved by 0.05 eV in VASP at the same structures (root mean square), by 0.2 in a cell four times as large, and by 0.2 with 60% more starts, which moved a mean of six sites by 0.1. Most hardly moved, and a few by 1 eV or more. Those starts moved HSE06's vertical levels by 0.4 eV, and formation energies in both HSE06 and r²SCAN by 0.2, apart from two sites in Si₃N₄. Where we compared them, HSE06's gaps of such cells lay from about 1.5 eV under measured ones (SiO₂ and AlN) to about 1 over (Nb₂O₅), so whether a level near an edge is in a real film's gap isn't settled.", "check_against_measurements": "In HSE06, eleven vertical levels in amorphous oxides were 0.9 eV from measured absorption, photoemission and detrapping energies (root mean square), which misses our bar of 0.6, though an absorption also has the attraction that these leave out. The error in a change was 1.2 eV, against 2.1 for predicting none. HSE06's thermodynamic levels in two silicate glasses failed against redox potentials in melts: under 80% of pairs were in order, and changes were worse than predicting none. A melt compensates each charge and these cells don't, and the errors follow the defect's charge, by about 1 eV for each unit.", "definitions": "A level is the Fermi level at which two relaxed charges are equal in energy, whatever barrier lies between them. A vertical level keeps the atoms of its first charge, and has no attraction between electron and hole. Each method's edges are its own highest filled and lowest empty levels of the same cell with nothing added. They can be tail states, and they and the film's own traps can lie on the miscoordinated atoms that a fast quench leaves. U is the level at which a charge gains an electron less that at which it loses one. It is given only at sites where every carrier is on or beside the defect, and the spin on the As changes in both steps with no bond between anions made or broken, so its mean needn't be the difference of the mean levels. A carrier counts as spread if under about half of it lies in a sphere of 15 atoms' volume. So small a cell can't hold a shallow, hydrogen-like state. A state with no unpaired electron is spin-restricted. Each method has its own state of each charge, which is the lowest that it found, except that one with a spread carrier has to be 0.7 eV lower to count, and one with a carrier trapped elsewhere 0.5 eV. Charges that weren't tried can be lower, as the film itself can trap further carriers. A bond is any contact within 0.45 Å of the covalent radii's sum that no third atom bridges at over 80°. Formation energies have the Fermi level at the method's own valence edge, and exchange atoms with black As and hcp Hf. They leave out what the glass itself gained, where undoing the defect shows a gain. If the As held all the change, its formal valence would be the charge plus 4. An atom's spin or share is that in its Voronoi cell.", "charges_tried": ["+1", "0", "−1"], "site": "5 of 6", "place_angstrom": [1.76, 10.79, 9.39], "bonds_of_the_Hf_that_was_there_in_r2scan": "O at 1.89, O at 1.92, O at 2.05, O at 2.14, O at 2.24 Å", "the_host_cells_atoms_by_number_of_bonds_in_r2scan": {"Hf": {"5": 5, "6": 9, "7": 4}, "O": {"2": 40, "3": 29, "4": 3}, "Si": {"4": 18}}, "structure_before_relaxing_made_from_the_r2scan_host": {"lattice_angstrom": [[11.917, 0.089, -0.048], [0.1, 10.959, -0.023], [-0.044, -0.022, 11.707]], "positions_angstrom": {"Hf1": [8.77, 1.28, 11.3], "Hf2": [3.52, 7.93, 1.06], "Hf3": [5.63, 10.28, 0.23], "Hf4": [7.26, 10.35, 9.0], "Hf5": [11.68, 1.98, 4.82], "Hf6": [3.83, 9.63, 4.35], "Hf7": [6.43, 8.06, 6.2], "Hf8": [4.87, 8.41, 9.19], "Hf9": [7.52, 6.52, 8.94], "Hf10": [10.15, 3.34, 2.2], "Hf11": [7.11, 8.44, 2.9], "Hf12": [7.24, 3.29, 9.19], "Hf13": [11.33, 5.19, 5.19], "Hf14": [0.29, 3.2, 10.49], "Hf15": [8.92, 8.49, 11.28], "Hf16": [0.06, 0.48, 0.44], "Hf17": [10.35, 4.05, 7.98], "O18": [3.36, 3.97, 8.41], "O19": [3.06, 6.53, 9.05], "O20": [10.43, 0.71, 10.25], "O21": [10.52, 1.32, 3.08], "O22": [12.01, 10.23, 8.63], "O23": [5.75, 6.94, 8.07], "O24": [9.33, 9.65, 9.22], "O25": [10.73, 4.71, 10.14], "O26": [1.11, 6.04, 4.98], "O27": [8.04, 8.33, 4.79], "O28": [8.25, 10.84, 2.82], "O29": [1.53, 7.56, 7.08], "O30": [10.36, 8.79, 5.96], "O31": [9.82, 6.41, 4.9], "O32": [5.85, 2.89, 10.71], "O33": [8.52, 4.91, 8.46], "O34": [10.9, 3.3, 6.06], "O35": [6.68, 6.6, 2.67], "O36": [0.69, 7.6, 9.62], "O37": [2.1, 0.93, 7.92], "O38": [6.04, 6.36, 5.38], "O39": [10.88, 8.17, 11.49], "O40": [10.05, 0.55, 7.5], "O41": [5.52, 9.01, 1.8], "O42": [1.62, 1.9, 5.44], "O43": [7.21, 8.32, 9.88], "O44": [6.12, 0.85, 1.35], "O45": [4.07, 4.96, 10.86], "O46": [11.17, 2.48, 0.46], "O47": [8.79, 6.39, 10.75], "O48": [5.72, 9.12, 4.58], "O49": [7.51, 0.25, 7.24], "O50": [1.34, 0.48, 1.91], "O51": [11.59, 3.72, 3.56], "O52": [8.39, 8.41, 1.4], "O53": [8.7, 1.75, 5.4], "O54": [8.72, 2.66, 7.79], "O55": [5.89, 9.38, 7.68], "O56": [8.45, 2.06, 1.49], "O57": [3.17, 10.62, 5.87], "O58": [5.26, 4.59, 3.55], "O59": [1.71, 7.49, 0.34], "O60": [3.64, 10.64, 0.53], "O61": [10.53, 9.63, 3.43], "O62": [11.61, 11.06, 5.31], "O63": [3.98, 2.03, 6.62], "O64": [7.8, 10.4, 11.31], "O65": [11.17, 5.58, 7.12], "O66": [5.84, 3.29, 7.88], "O67": [8.3, 7.44, 7.07], "O68": [1.64, 4.57, 10.28], "O69": [4.63, 8.21, 11.17], "O70": [11.74, 2.81, 8.69], "O71": [3.7, 0.37, 3.22], "O72": [0.91, 9.76, 11.18], "O73": [3.19, 7.84, 5.03], "O74": [5.96, 4.7, 0.99], "O75": [5.39, 10.35, 9.91], "O76": [4.39, 4.5, 6.05], "O77": [10.21, 10.81, 1.0], "O78": [7.63, 1.3, 9.68], "O79": [8.87, 3.71, 3.67], "O80": [2.84, 9.01, 8.9], "O81": [6.82, 2.05, 3.62], "O82": [2.78, 9.19, 2.49], "O83": [6.51, 5.19, 10.09], "O84": [8.66, 3.46, 10.85], "O85": [9.91, 4.9, 1.0], "O86": [6.94, 3.88, 5.46], "O87": [0.75, 8.63, 4.77], "O88": [1.23, 1.33, 10.74], "O89": [4.13, 6.35, 1.94], "Si90": [8.7, 1.27, 6.96], "Si91": [7.29, 1.24, 2.34], "Si92": [7.84, 2.89, 4.58], "Si93": [0.51, 8.15, 11.15], "Si94": [2.66, 1.13, 6.41], "Si95": [5.55, 4.38, 11.16], "Si96": [5.65, 4.84, 5.11], "Si97": [10.5, 10.73, 8.84], "Si98": [9.23, 7.66, 5.71], "Si99": [9.9, 10.86, 2.62], "Si100": [9.46, 4.92, 11.15], "Si101": [11.31, 9.56, 4.89], "Si102": [1.93, 7.63, 8.61], "Si103": [4.38, 3.44, 7.26], "Si104": [5.5, 5.56, 2.29], "Si105": [2.92, 10.8, 1.99], "Si106": [3.04, 4.97, 9.63], "Si107": [1.69, 7.47, 5.45], "As108": [1.76, 10.79, 9.39]}}, "gap_in_hse06_ev": 5.92, "gap_in_r2scan_ev": 4.71, "levels": [{"charges": "+1/0", "above_valence_edge_in_hse06_ev": 2.01, "below_conduction_edge_in_hse06_ev": 3.91, "above_valence_edge_in_r2scan_ev": 1.02}, {"charges": "0/−1", "above_valence_edge_in_hse06_ev": 1.43, "below_conduction_edge_in_hse06_ev": 4.49, "above_valence_edge_in_r2scan_ev": 0.65}, {"charges": "+1/−1", "above_valence_edge_in_hse06_ev": 1.72, "below_conduction_edge_in_hse06_ev": 4.2, "above_valence_edge_in_r2scan_ev": 0.83}], "vertical_levels": [{"from_charge": "+1", "to_charge": "0", "above_valence_edge_in_hse06_ev": 4.57, "below_conduction_edge_in_hse06_ev": 1.35}, {"from_charge": "0", "to_charge": "+1", "above_valence_edge_in_hse06_ev": -0.18, "below_conduction_edge_in_hse06_ev": 6.1, "notes_on_hse06": ["Here it lies within the valence band."]}, {"from_charge": "0", "to_charge": "−1", "above_valence_edge_in_hse06_ev": 3.16, "below_conduction_edge_in_hse06_ev": 2.76}, {"from_charge": "−1", "to_charge": "0", "above_valence_edge_in_hse06_ev": 0.09, "below_conduction_edge_in_hse06_ev": 5.83}], "u_by_charge_in_hse06_ev": {"0": -0.58}, "states_in_hse06": [{"charge": "+1", "unpaired_electrons": 0, "lowest_of_the_charges_tried_at_fermi_levels": "below 1.72 eV", "formation_energy_in_r2scan_ev": 6.99, "correction_included_in_hse06_ev": 0.03, "bonds_of_the_added_As": "O at 1.68, O at 1.71, O at 1.77, O at 1.85, O at 1.90 Å", "unpaired_electrons_tried_in_either_method": [0], "starts": {"HSE06": 1, "r²SCAN": 11}, "largest_force_ev_per_angstrom": 0.028, "relaxed_positions_of_atoms_that_moved_over_0.15_angstrom": {"O18": [3.4, 4.26, 8.32], "O19": [3.05, 6.78, 9.08], "O29": [1.46, 7.68, 7.11], "O37": [2.11, 0.73, 8.25], "O38": [5.88, 6.3, 5.44], "O39": [10.91, 8.32, 11.56], "O42": [1.61, 1.8, 5.79], "O44": [6.25, 0.9, 1.26], "O45": [4.12, 5.15, 10.8], "O46": [11.49, 2.52, 0.46], "O57": [3.24, 10.58, 6.09], "O63": [3.92, 1.96, 7.06], "O66": [5.86, 3.46, 7.85], "O71": [3.61, 0.41, 3.36], "O72": [0.95, 9.82, 10.98], "O76": [4.34, 4.23, 5.88], "O80": [2.57, 9.24, 9.04], "O88": [1.24, 1.12, 10.53], "Si94": [2.67, 1.02, 6.72], "Si102": [1.8, 7.77, 8.64], "Si106": [3.07, 5.16, 9.59], "As108": [1.51, 10.72, 9.4]}}, {"charge": "0", "unpaired_electrons": 1, "carriers": "on or beside the defect", "formation_energy_in_r2scan_ev": 8.01, "bonds_of_the_added_As": "O at 1.71, O at 1.73, O at 1.79, O at 2.25 Å", "atoms_with_most_spin": [{"atom": "As108", "spin": 0.41}, {"atom": "O37", "spin": 0.14, "from_the_added_atom_angstrom": 1.7, "bonds": "Si at 1.66, As at 1.71 Å"}, {"atom": "O80", "spin": 0.12, "from_the_added_atom_angstrom": 2.4, "bonds": "Si at 1.65, Hf at 2.04 Å"}, {"atom": "O88", "spin": 0.1, "from_the_added_atom_angstrom": 1.8, "bonds": "As at 1.79, Hf at 2.12, Hf at 2.16 Å"}], "unpaired_electrons_tried_in_either_method": [1], "starts": {"HSE06": 1, "r²SCAN": 14}, "largest_force_ev_per_angstrom": 0.046, "relaxed_positions_of_atoms_that_moved_over_0.15_angstrom": {"O22": [12.1, 10.38, 8.67], "O37": [1.98, 0.97, 8.08], "O42": [1.6, 1.86, 5.59], "O43": [7.36, 8.34, 9.86], "O46": [11.35, 2.52, 0.5], "O57": [3.1, 10.55, 6.02], "O63": [3.95, 1.91, 6.81], "O76": [4.36, 4.33, 6.0], "O80": [2.86, 8.97, 8.7], "O88": [1.18, 1.27, 10.58], "Si94": [2.62, 1.06, 6.55], "As108": [1.65, 10.93, 9.38]}}, {"charge": "−1", "unpaired_electrons": 0, "carriers": "on or beside the defect", "lowest_of_the_charges_tried_at_fermi_levels": "above 1.72 eV", "formation_energy_in_r2scan_ev": 8.66, "correction_included_in_hse06_ev": 0.35, "bonds_of_the_added_As": "O at 1.74, O at 1.79, O at 1.88 Å", "unpaired_electrons_tried_in_either_method": [0, 2], "starts": {"HSE06": 1, "r²SCAN": 18}, "largest_force_ev_per_angstrom": 0.041, "relaxed_positions_of_atoms_that_moved_over_0.15_angstrom": {"Hf6": [3.72, 9.56, 4.43], "Hf13": [11.2, 5.18, 5.08], "O18": [3.4, 3.69, 8.52], "O19": [2.75, 6.15, 8.86], "O20": [10.49, 0.88, 10.25], "O22": [12.17, 10.37, 8.79], "O24": [9.49, 9.76, 9.28], "O26": [0.99, 5.99, 4.86], "O29": [1.31, 7.43, 7.01], "O31": [9.74, 6.46, 4.77], "O37": [1.76, 1.06, 7.89], "O38": [5.92, 6.3, 5.48], "O39": [10.9, 8.01, 11.44], "O43": [7.39, 8.36, 9.86], "O57": [3.0, 10.53, 5.96], "O63": [3.94, 1.82, 6.72], "O65": [11.0, 5.65, 6.98], "O66": [5.88, 3.12, 7.87], "O68": [1.68, 4.29, 10.45], "O72": [0.83, 9.68, 11.41], "O76": [4.38, 4.29, 6.09], "O80": [3.05, 8.65, 8.53], "O88": [1.16, 1.28, 10.59], "Si97": [10.64, 10.85, 8.89], "Si102": [1.92, 7.48, 8.48], "Si103": [4.39, 3.24, 7.31], "Si106": [2.97, 4.76, 9.64], "As108": [1.83, 11.0, 9.27]}}]}